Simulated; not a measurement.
{"formula": "Ba8Ag2Ge", "space_group": "Cm", "property": "plasma frequency and Fermi velocity", "method": {"name": "r²SCAN", "program": "The DFT code and BoltzTraP2 26.3.1", "known_error": "In our tests on 28 metals, its plasma frequencies missed the measured ones by 13% in the median and were mostly too high, most of all in the magnets Fe and FeSn, at 1.7 and 2.6 times the measured."}, "notes": ["BoltzTraP2 interpolated the bands from 913 irreducible k-points. The sums over the Fermi surface are at 300 K, without spin–orbit coupling. The plasma frequency is Drude's, unscreened. All electrons are taken to have one mean free path λ, which isn't calculated. Correlations that make electrons heavier are left out.", "These are the figures of the magnetic order that is given, and can change much with that order.", "The remaining notes are on the crystal's structure and ground state.", "r²SCAN can give a metal moments that are too large, or that the real one lacks, and can choose the wrong order."], "caution": "The crystal's structure or ground state is in some doubt; see the notes after the results.", "values": {"plasma_frequency_eV": 1.01, "rms_fermi_velocity_1e5_m_per_s": 1.63, "resistivity_times_mean_free_path_1e-16_ohm_m2": 83.7, "lowest_plasma_frequency_eV": 0.87, "highest_plasma_frequency_eV": 1.17, "resistivity_times_mean_free_path_along_best_axis_1e-16_ohm_m2": 65.5, "resistivity_times_mean_free_path_along_worst_axis_1e-16_ohm_m2": 113, "spin_polarisation_of_current_percent": -1}, "structure": {"cell": {"a": 10.02, "b": 14.63, "c": 7.839, "beta": 109.59}, "sites": [["Ba", "2a", 0, 0, 0], ["Ba", "2a", 0.305, 0, 0.613], ["Ba", "4b", 0.1436, 0.309, 0.7898], ["Ba", "4b", 0.3594, 0.369, 0.3922], ["Ba", "4b", 0.4432, 0.1342, 0.167], ["Ag", "4b", 0.1597, 0.1798, 0.3097], ["Ge", "2a", 0.6609, 0, 0.0361]], "relaxed_in": "r²SCAN", "starting_structure": "a calculated one from the Alexandria database"}, "ground_state": {"method": "r²SCAN", "program": "dft", "energy_above_hull_meV_per_atom": 78, "magnetic_order": "ferromagnetic", "kind_of_order_is_decided_in_this_method": false}, "notes_on_the_results": {"notes": ["The plasma frequency is 1.17 eV at 6° from the normal to the ab plane, 0.97 along b and 0.87 at 6° from a, with a root mean square of 1.01.", "The resistivity times λ is 65.5 × 10⁻¹⁶ Ω m² at 4° from the normal to the ab plane, 85.1 along b and 113 at 4° from a, with a harmonic mean of 83.7.", "The mean plasma frequency is 0.71 eV for the majority spin and 0.72 eV for the minority spin, which add in squares. In these sums the two spins have 0.41 and 0.32 states per eV and atom, with root-mean-square velocities of 1.53 and 1.75 × 10⁵ m/s. With one relaxation time, the current's spin polarisation is 1%, in favour of the minority spin.", "The remaining notes are on the crystal's structure and ground state.", "The magnetic order is undecided, since a rougher run with opposed spins, which are slight within the atomic spheres, ended near or below parallel spins and wasn't followed up."]}, "run_times": {"this_property": ["r²SCAN single point with band energies, 8 runs (11 atoms, 160 k-points, spin-polarised): from 3.6 min (bands at 48 k-points) to 10 min (bands at 320 k-points) on 16 vCPUs (Intel Xeon), summing to 48 min.", "BoltzTraP2, band interpolation and Boltzmann transport, 4 runs (11 atoms, 15 bands): from 3 s (48 irreducible k-points) to 5 s (913 irreducible k-points) on 4 vCPUs (AMD EPYC), summing to 15 s.", "Together these used 13 vCPU-hours."]}}